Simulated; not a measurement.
{"fragment": "SiCl2SiCl3", "formula": "Si2Cl5", "face": "IrSi(011)", "about": "Part of a network of reactions for the thermal atomic layer deposition of IrSi on itself. The slab was cut from the crystal at rev-vdW-DF2's lattice (a = 5.556, b = 3.295, c = 6.265 Å), and is 7.4 Å thick, with its lowest 50% of atoms held and Si outermost. In rev-vdW-DF2 it had the lowest surface energy, by only 1 to 3%, of 38 endings of 9 low-index faces that aren't polar, each in its smallest cell, at chemical potentials midway between those of the film's equilibria with its two neighbouring solids. In rev-vdW-DF2's tests of this slab with Cl, CO and an adatom, a finer k-mesh than the energies' moved an energy of adsorption by up to 0.03 eV (1.6%), and more held layers by 0.07 eV (4.1%), where the percentages are of those energies' mean size.", "method": "Plane-wave PAW DFT. rev-vdW-DF2 made the structures and vibrations, from starts that learned potentials proposed, and r²SCAN+rVV10, optB88-vdW and RPBE are single points on those structures. optB88-vdW is close kin to rev-vdW-DF2, so their agreement shows little, and RPBE has no dispersion, so it binds large fragments too weakly. A star marks what is adsorbed. Each fragment is alone in its cell on a clean face, where a film that grows is crowded and rough. Energies are electronic, with no zero-point energy unless they say so. The slab is Ir48Si48, with its lowest 48 atoms held, in a cell of 1.57 nm² by 25 Å, with a dipole correction. Its k-mesh is 2×2 shifted for structures and 2×2 shifted for energies, which are extrapolated from a Gaussian smearing of 0.2 eV. Each energy had a search for lower electronic states. rev-vdW-DF2's also tested for a magnet, and the other methods have spin only where it found one. Free molecules and solids were relaxed in rev-vdW-DF2 too, in cells and meshes of their own, and each method has one cutoff for them and the slab. Atoms count as bonded within 1.22 times the sum of their covalent radii plus 0.1 Å, and hollows of different stacking aren't told apart. Wavenumbers are with the slab held still, so by the reduced mass the stretch of a bond to one of its atoms is too low, by up to about half where that atom is much the lighter.", "search": "The learned potential PET-MAD relaxed 112 starts, which were made by docking it at random sites. It then tried 96 changes to the lowest. Another learned potential relaxed 144 more starts. DFT relaxed 5 of the proposed structures.", "known_errors": ["Against 9 binding energies of H, O and small molecules on Ru, Rh and Ir, derived from measurements, the mean absolute error was 0.33 eV (29% of the mean size) in rev-vdW-DF2, 0.49 (43%) in r²SCAN+rVV10, 0.33 (29%) in optB88-vdW and 0.29 (25%) in RPBE. In rev-vdW-DF2, all of them were too strong. RPBE's error is mostly that of NH₃ and two alkanes, which it binds too weakly or not at all. In rev-vdW-DF2, 7 differences between them of over 0.2 eV (0.61 on average) were 25% off, and 100% had the right sign. So rev-vdW-DF2 missed our pass mark (0.2 eV and 25%, with differences under 50% off and 85% right in sign). Trends between faces are barely tested. No measured case had a halogen, a precursor or a large ligand, or was on Mo or a compound.", "A random 75 early fragments were searched again, about three times as hard and from another seed. In rev-vdW-DF2 that found a state over 0.1 eV lower (3% of a mean formation energy) in 6 of them, by at most 0.8 eV. The larger ones among them had had about 50 to 65 starts on PET-MAD, where later ones have 112."], "first_starts_that_became_something_else_on_PET-MAD": {"SiCl3SiCl* + Cl*": 24, "SiCl2SiCl2* + Cl*": 5, "SiCl2SiCl* + 2 Cl*": 3, "SiCl3Si* + 2 Cl*": 2, "others": 3}, "formation_energy_eV": {"reaction": "5 HCl(g) + 2 SiH4(g) → SiCl2SiCl3* + 6.5 H2(g)", "rev-vdW-DF2": -5.79, "r²SCAN+rVV10": -6.16, "optB88-vdW": -5.85, "RPBE": -3.72, "range": "2.44 eV, 45% of their mean size (0.37 eV without RPBE)", "signs": "agree"}, "in_rev-vdW-DF2": {"bonded": "Cl to 1 Si (×2); Si to 2 Ir", "bonds_to_the_slab_Å": {"Cl1–Si(s)": [2.4], "Si2–Ir(s)": [2.35, 2.51], "Cl7–Si(s)": [2.52]}, "own_bonds_Å": {"Cl1–Si2": 2.31, "Si2–Cl3": 2.13, "Si2–Si4": 2.4, "Si4–Cl5": 2.08, "Si4–Cl6": 2.06, "Si4–Cl7": 2.17}, "bader_charge_e": -0.03, "bader_charges_e": {"Cl1": -0.68, "Si2": 1.67, "Cl3": -0.71, "Si4": 1.8, "Cl5": -0.72, "Cl6": -0.71, "Cl7": -0.7}, "work_function_eV": {"clean": 4.95, "with_it": 5.02}, "d_band_centre_of_the_bonded_atoms_when_clean_eV": -2.11, "largest_move_of_a_slab_atom_Å": 0.29, "wavenumbers_cm-1": "23 37 47 61 69 92 102 108 127 143 155 174 184 197 233 301 339 427 471 515 554", "poses_and_their_eV_above_it_on_the_structures_mesh": [["Cl to 1 Si (×2); Si to 2 Ir", 0.0], ["Si to 1 Ir; Cl to 1 Si", 0.05]], "structure_Å": "Cl1 0.00 0.00 2.22; Si2 -2.09 -0.59 1.42; Cl3 -2.46 -2.35 2.56; Si4 -3.26 0.66 3.10; Cl5 -5.18 -0.12 3.24; Cl6 -2.48 0.81 5.00; Cl7 -3.64 2.72 2.56; Si(s) 0.88 -0.54 0.05; Ir(s) -3.13 0.19 -0.54; Ir(s) -1.14 -1.75 -0.60; Si(s) -3.79 2.47 0.05"}, "doubts": ["Some of these results are doubtful; see the notes after them."], "notes_on_the_results": {"doubts": ["In DFT 2 of its 5 starts didn't stay whole, and the lowest of those became SiCl3SiCl* + Cl*, so this minimum may be a high and short-lived one, whose energy is no guide to how strongly the face binds it."]}, "run_times": ["a search for a fragment's poses with the learned potential PET-MAD (103 atoms): 462 s on 16 vCPUs (AMD EPYC).", "relaxations with a learned potential, and not DFT (103 atoms): 20 s on one shared H100.", "rev-vdW-DF2 relaxation of a slab, 6 runs (96 to 103 atoms): 55 to 471 s each on 16 vCPUs (AMD EPYC, Intel Xeon).", "rev-vdW-DF2 single point on a slab, with a search for lower electronic states, 4 runs (96 to 103 atoms): 29 to 467 s each on 16 vCPUs (AMD EPYC).", "r²SCAN+rVV10 single point on a slab, with a search for lower electronic states, 2 runs (96 to 103 atoms): 116 to 157 s each on 16 vCPUs (AMD EPYC).", "optB88-vdW single point on a slab, with a search for lower electronic states, 2 runs (96 to 103 atoms): 31 to 39 s each on 16 vCPUs (AMD EPYC).", "RPBE single point on a slab, with a search for lower electronic states, 2 runs (96 to 103 atoms): 21 to 29 s each on 16 vCPUs (AMD EPYC).", "rev-vdW-DF2 force constants of an adsorbate by finite differences in the DFT code, 2 runs (103 atoms): 936 to 1,287 s each on 16 vCPUs (Intel Xeon)."]}